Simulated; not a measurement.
{"formula": "La2Si2O7", "space_group": "P-1", "property": "point defect", "of": {"defect": "interstitial La"}, "method": {"name": "HSE06 supercell at one k-point, with the atoms relaxed from where r²SCAN left them after a search in PBEsol, and corrected for its size, with r²SCAN's changes of energy in a larger supercell of 176 atoms", "program": "VASP 6.6.1, with our DFT code for the band gap and the permittivities, and pydefect 0.10.1 for the correction", "known_error": "This sort of defect wasn't checked systematically, but donors' levels deeper than 0.1 eV were 0.3 eV from measured ones on average, and anion vacancies' 0.5 eV; those tests had no larger supercell and no relaxation in the hybrid."}, "notes": ["Charges from +3 to −3 were calculated, in a supercell of 88 atoms whose images lie 9.6 Å apart. There, at one mean-value k-point, away from Γ, VASP relaxed 137 defect structures with PBEsol, and then, with r²SCAN, the best at each charge that the defect held. A relaxation stops, often at its first step in the second functional, once it is predicted to gain under 4 meV more in the first or 8 meV in the second, and that gain is counted. One that runs out of steps may have up to 50 meV left. The size correction (after Kumagai and Oba) uses a static permittivity of 12.8 to 15.3 by axis.", "The remaining notes are on the crystal's structure and ground state.", "The gap in r²SCAN is typically 20 to 30% too narrow, by our tests."], "caution": "Some of these results are doubtful; see the notes after them.", "structure": {"cell": {"a": 6.82, "b": 6.875, "c": 12.517, "alpha": 82.84, "beta": 88.3, "gamma": 88.88}, "sites": [["La", "2i", 0.0809, 0.3337, 0.1558], ["La", "2i", 0.2377, 0.7152, 0.3517], ["La", "2i", 0.3226, 0.2631, 0.8615], ["La", "2i", 0.3692, 0.8671, 0.6394], ["Si", "2i", 0.1625, 0.8141, 0.0885], ["Si", "2i", 0.1634, 0.1942, 0.4118], ["Si", "2i", 0.2268, 0.3956, 0.6068], ["Si", "2i", 0.4302, 0.7844, 0.8962], ["O", "2i", 0.0037, 0.3266, 0.9517], ["O", "2i", 0.0182, 0.8663, 0.6546], ["O", "2i", 0.0608, 0.9817, 0.1499], ["O", "2i", 0.0766, 0.4155, 0.7086], ["O", "2i", 0.0926, 0.2832, 0.5242], ["O", "2i", 0.2937, 0.6384, 0.8385], ["O", "2i", 0.2974, 0.3521, 0.3363], ["O", "2i", 0.2995, 0.9035, 0.9827], ["O", "2i", 0.3035, 0.5971, 0.5423], ["O", "2i", 0.3085, 0.67, 0.1655], ["O", "2i", 0.3072, 0.0053, 0.447], ["O", "2i", 0.3804, 0.3151, 0.045], ["O", "2i", 0.4026, 0.2505, 0.6531], ["O", "2i", 0.4886, 0.9621, 0.8039]], "relaxed_in": "r²SCAN", "starting_structure": "a measured one from the Crystallography Open Database"}, "values": {"host_band_gap_eV": 6.88, "stable_charges": null, "transition_levels": [{"charges": "+3/+1", "above_valence_band_eV": 4.69, "below_conduction_band_eV": 2.19}, {"charges": "+1/0", "above_valence_band_eV": null, "below_conduction_band_eV": null}, {"charges": "0/-2", "above_valence_band_eV": null, "below_conduction_band_eV": null}, {"charges": "-2/-3", "above_valence_band_eV": null, "below_conduction_band_eV": null}]}, "ground_state": {"method": "r²SCAN", "program": "our DFT code", "energy_above_hull_meV_per_atom": 0, "magnetic_order": "none"}, "notes_on_the_results": {"notes": ["VASP then relaxed the perfect cell and seven of the defect's structures in HSE06, on the same lattice. The perfect cell's atoms moved by up to 0.05 Å, which gained 0.05 eV, and the defect's structures were given the same moves beforehand. The valence-band top is the perfect cell's highest level, moved by r²SCAN's step from its k-point to the true top. The gap of 6.88 eV is HSE06's by our DFT code on r²SCAN's structure, plus the 0.04 eV by which relaxing widened it at the cell's k-point.", "The study in r²SCAN has these doubts. At a charge of 0 the electron settles on La, whose empty 4f levels r²SCAN puts too low, so that charge's energy and levels aren't settled. Whether a charge more negative than 0 is stable isn't known, since that turns on an energy that this method can't give. The hybrid started only from its structures, so a level beside a charge of 0 isn't settled here either.", "At a charge of −1 it was run only without spin, between two states that have spin. So a lower state there may have been missed, and the level that skips it isn't settled.", "With r²SCAN, VASP also relaxed the states that are stable or nearly so in a larger supercell, of 176 atoms whose images lie 13.8 Å apart, and corrected them likewise. That changed their energies by +0.23 eV at +3, +0.17 eV at +2, +0.04 eV at +1, +0.01 eV at 0, −0.05 eV at −1, +0.29 eV at −2 and +0.35 eV at −3. HSE06 wasn't run in that cell, and its energies at those charges are given the same changes. A still larger cell might move a level by up to as much again, either way.", "As the Fermi level rises through the gap, the defect's charge seems to go from +3 to +1, then 0, then −2, then −3. (+3/+1) lies 4.69 eV above the valence-band top and 2.19 eV below the conduction-band bottom. It takes more than one electron at once, but there the charge +2 lies 0.03 eV higher, so near that a negative U isn't shown. (+1/0) isn't settled, and came out 5.41 eV above the valence-band top and 1.47 eV below the conduction-band bottom. (0/−2) isn't settled, and came out 5.73 eV above the valence-band top and 1.15 eV below the conduction-band bottom. It takes more than one electron at once, but there the charge −1 lies 0.04 eV higher, so near that a negative U isn't shown. (−2/−3) isn't settled, and came out 5.85 eV above the valence-band top and 1.03 eV below the conduction-band bottom.", "Counting from the valence-band top, the study from r²SCAN's energies, in HSE06's gap of 6.84 eV on r²SCAN's structure, has (+3/+2) at 4.58 eV; (+2/+1) at 4.71 eV; (+1/0) at 5.22 eV; (0/−2) at 5.70 eV; (−2/−3) at 5.86 eV. Not all of that study's levels are settled.", "At a charge of +3, it has 6 O at 2.24 to 2.52 Å, and 2 O atoms have moved 0.8 to 0.9 Å off their sites. At a charge of +1, it has 5 O at 2.26 to 2.72 Å, and one La atom has moved 1.5 Å away from it. At a charge of 0, with one unpaired electron and 58% of the atoms' spin on one La, it has 5 O at 2.30 to 2.71 Å, and one La atom has moved 1.5 Å away from it. At a charge of −2, with one unpaired electron and 65% of the atoms' spin on two La, it has 4 O at 2.21 to 2.60 Å, and one Si atom has moved 2.1 Å away from it. At a charge of −3, it has 5 O at 2.20 to 2.64 Å, and one Si atom has moved 2.2 Å away from it.", "At a charge of −1 it can rearrange, but the best such structure that was found misses being stable by 0.04 eV where it comes nearest: it has 6 O at 2.36 to 2.70 Å, and one La atom has moved 1.4 Å away from it.", "The defect's own relaxation in HSE06 gained 0.08 eV at +3, 0.06 eV at +2, 0.08 eV at +1, 0.08 eV at 0, 0.05 eV at −1, 0.08 eV at −2 and 0.06 eV at −3.", "The following capture's numbers are only for information, and aren't settled, since one of its two states isn't counted as stable. At a charge of +1 the defect can capture a hole from the valence-band top, which frees 4.66 eV. The atoms then rearrange, by 29.6 amu^½ Å in mass-weighted distance, and give 0.81 eV to phonons, so the emission peaks at 3.86 eV. Of that relaxation, 0.47 eV is the correction for the cell's size, mostly for the ions' polarisation beyond it. The motion and its forces are only those within the cell. An atom moves by 1.5 Å or more, so that distance is too long if a like site lies nearer. By the forces that set off that motion, the phonons' mean energy is 73 meV, and so the Huang–Rhys factor is 11. That makes the band 0.57 eV wide at half its height in the cold, and 0.61 eV at 300 K. The two states' parabolas cross 4.6 eV up, which is the classical barrier to capture without light. Any error in HSE06's gap passes into these energies. This capture is at the level (+2/+1), 4.66 eV above the valence-band top and 2.22 eV below the conduction-band bottom. That isn't among the levels above, since the state at a charge of +2 misses being stable by 0.03 eV where it comes nearest. In that state, with one unpaired electron and 85% of the atoms' spin on two La, it has 6 O at 2.27 to 2.55 Å, and 2 O atoms have moved 0.9 to 1.0 Å off their sites.", "At a charge of +1 and −3 at least one starting structure didn't settle, or rearranged the whole cell, and is left out. Where La has a partly filled d or f shell, its levels are less sure, since its starting structures and spins come from semilocal functionals, and a hybrid too can misplace such a shell. Much of the conduction-band bottom lies on La, whose 4f levels r²SCAN misplaces, so the defect's levels are less sure than usual.", "Each charge's spin was chosen at a k-point that splits degenerate levels, and in PBEsol unless another came close there, so a higher one may be the true one. Only its likeliest places were calculated, so a lower one may have been missed. At a charge of −2 and −3 it has pushed one Si so far that it may have taken that atom's site, and left that atom as the interstitial. The two may then cost less apart. Only the nearest neighbours are listed, so longer bonds may be left out.", "In r²SCAN another spin lay about as low at a charge of +1 and −3. The hybrid may not have been run with that spin, so such a charge may be more stable than it seems here.", "HSE06 often makes so wide a gap too narrow, by a few tenths of an eV or, in the widest, by over 2 eV, so levels may lie further from one edge or both than is given, and one just inside the true gap may be missed."]}, "run_times": {"this_property": ["Our DFT code, r²SCAN single point (44 atoms, 16 k-points): 25 s on 4 vCPUs (Intel Xeon 6975P-C).", "Our DFT code, HSE06 single point with band energies (44 atoms, 12 k-points, bands at 8 k-points): 15 min on 16 vCPUs (AMD EPYC).", "Our DFT code, r²SCAN single point with band energies (44 atoms, 36 k-points, bands at 4 k-points): 16 s on 16 vCPUs (AMD EPYC).", "Our DFT code, r²SCAN DFPT Γ-point phonons, permittivity and Born charges with their ground state (44 atoms, 16 k-points, further k-points of its own for the field's response): 1.8 min on 16 vCPUs (AMD EPYC).", "pydefect, finite-size charge corrections, 159 runs: 2 to 4 s each on 4 vCPUs, summing to 6.6 min.", "Its runs, timed or not, include those on the perfect crystal, and the semilocal search for the defect's structures."]}}